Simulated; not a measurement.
{"material": "Si₀.₂₅Ge₀.₇₅/Si₀.₅Ge₀.₅ on Si₀.₅Ge₀.₅(110)", "family": "junctions of silicon, germanium and tin", "design": {"substrate": "Si0.5Ge0.5", "face": "110", "first": "Si0.25Ge0.75", "second": "Si0.5Ge0.5"}, "junction": "Si₀.₂₅Ge₀.₇₅/Si₀.₅Ge₀.₅ on Si₀.₅Ge₀.₅(110)", "substrate": "Si0.5Ge0.5", "face": "110", "method": "VASP. Each layer is strained to the substrate's lattice and relaxed in r²SCAN+rVV10. Its band edges are HSE06's, plus the shift that spin–orbit coupling gives the valence edge in r²SCAN. A superlattice of the two, relaxed in r²SCAN, lines them up. An alloy's conduction edge is the centre of its lowest unfolded valley. Its valence edge comes from the centre of its cell's three top levels, split again by the standard three-band formula, with its parents' calculated splitting under this strain and the cell's own strength of spin–orbit coupling.", "check_against_measurements": {"summary": "Against 19 measured junctions on (001), the barrier for holes missed by 0.10 eV on average, which passed narrowly. Most were measured by only one laboratory each, 17 have pure silicon as one side, and only three differ in tin, by up to 10%. The four barriers for electrons all join silicon to alloys with at most 35% germanium, so those in germanium-rich or tin alloys are unchecked, as are junctions of germanium with its tin alloys, the (110) face and the gaps.", "properties": {"barrier for holes": {"bar": "met", "least_change_taken_as_resolved": "0.2 eV"}, "barrier for electrons": {"bar": "missed, with only four measured junctions against the six needed, though those were 0.05 eV off on average", "least_change_taken_as_resolved": "0.2 eV"}}}, "limits": "The atoms are at rest and the interfaces abrupt. Each layer is taken as coherent and uniform, whether or not it could be grown so. This method's gaps are mostly too small, by up to about 0.3 eV in cubic III–V compounds, 0.5 in cubic II–VI ones and 0.9 in ZnO, so it can close a narrow gap that is really open. Against the centre of the top levels in cells of 256 atoms, in r²SCAN without spin–orbit coupling, an alloy's valence edge was mostly within 0.04 eV, but up to 0.12 too low in alloys of very unlike anions, whose highest, partly localised level lay up to 0.18 above it. The small cell also mixes the valleys, so the conduction edge can lie 0.3 eV above the cell's lowest level, and is then uncertain by about 0.1.", "definition": "A barrier is the step in energy that a carrier meets in passing from the first layer into the second, as the mean of the superlattice's two interfaces. For electrons it is the second layer's conduction edge less the first's, and for holes the first layer's valence edge less the second's.", "barriers_eV": {"HSE06": {"electrons": -0.096, "holes": 0.261}, "HSE06 with spin–orbit coupling": {"electrons": -0.096, "holes": 0.273}}, "alignment_as_calculated": "of type II, with electrons in the second layer and holes in the first, whose edges lie 0.72 eV apart, though its smaller barrier is near enough to zero for the method's error to change the type", "first_layer": {"material": "Si0.25Ge0.75", "cell": "one special quasirandom structure of 32 atoms", "unstrained_a_by_Vegards_law_A": 5.596, "mean_strain_in_plane_percent": -0.98, "strain_along_growth_axis_percent": 0.2, "mean_tensile_stress_in_plane_GPa": -1.6, "mean_bond_lengths_A": {"Ge–Ge": 2.428, "Si–Ge": 2.389, "Si–Si": 2.356}, "band_gap_eV": {"HSE06": 0.885, "HSE06 with spin–orbit coupling": 0.815}, "HSE06_valleys_above_conduction_edge_eV": {"Δ": [0.1, 0.1, 0.0], "X": [0.24, 0.21, 0.07], "L": [0.3, 0.32, 0.16, 0.17], "Γ": [0.91]}, "splitting_of_top_two_valence_bands_from_its_parents_under_this_strain_eV": 0.072, "small_cells_own_highest_level_above_the_valence_edge_eV": -0.013, "structure_before_relaxing": {"cell_A": [[7.836, 0.0, 0.0], [0.0, 11.082, 0.0], [0.0, 0.0, 7.961]], "symbols": ["Ge", "Ge", "Ge", "Ge", "Ge", "Ge", "Ge", "Si", "Si", "Ge", "Ge", "Ge", "Ge", "Ge", "Ge", "Ge", "Ge", "Ge", "Ge", "Ge", "Ge", "Ge", "Si", "Ge", "Si", "Si", "Ge", "Ge", "Si", "Ge", "Si", "Si"], "positions_A": [[0.0, 0.0, 0.995], [0.0, 1.385, 2.985], [1.959, 2.77, 2.985], [1.959, 4.156, 0.995], [0.0, 0.0, 4.976], [0.0, 1.385, 6.966], [1.959, 2.77, 6.966], [1.959, 4.156, 4.976], [0.0, 5.541, 0.995], [0.0, 6.926, 2.985], [1.959, 8.312, 2.985], [1.959, 9.697, 0.995], [0.0, 5.541, 4.976], [0.0, 6.926, 6.966], [1.959, 8.312, 6.966], [1.959, 9.697, 4.976], [3.918, 0.0, 0.995], [3.918, 1.385, 2.985], [5.877, 2.77, 2.985], [5.877, 4.156, 0.995], [3.918, 0.0, 4.976], [3.918, 1.385, 6.966], [5.877, 2.77, 6.966], [5.877, 4.156, 4.976], [3.918, 5.541, 0.995], [3.918, 6.926, 2.985], [5.877, 8.312, 2.985], [5.877, 9.697, 0.995], [3.918, 5.541, 4.976], [3.918, 6.926, 6.966], [5.877, 8.312, 6.966], [5.877, 9.697, 4.976]]}, "structure_after_relaxing": {"cell_A": [[7.836, 0.0, 0.0], [0.0, 11.082, 0.0], [0.0, 0.0, 7.93]], "symbols": ["Ge", "Ge", "Ge", "Ge", "Ge", "Ge", "Ge", "Si", "Si", "Ge", "Ge", "Ge", "Ge", "Ge", "Ge", "Ge", "Ge", "Ge", "Ge", "Ge", "Ge", "Ge", "Si", "Ge", "Si", "Si", "Ge", "Ge", "Si", "Ge", "Si", "Si"], "positions_A": [[-0.005, 0.006, 0.987], [-0.003, 1.387, 2.983], [1.964, 2.811, 3.001], [1.963, 4.209, 0.992], [-0.036, -0.025, 4.962], [-0.025, 1.417, 6.93], [1.968, 2.818, 6.913], [1.99, 4.186, 4.957], [-0.012, 5.551, 0.983], [-0.006, 6.893, 2.954], [1.99, 8.272, 2.97], [1.967, 9.685, 0.991], [0.019, 5.523, 4.963], [-0.029, 6.921, 6.957], [1.963, 8.295, 6.941], [1.962, 9.679, 4.956], [3.924, 0.012, 0.983], [3.923, 1.381, 2.979], [5.875, 2.796, 2.969], [5.872, 4.182, 0.967], [3.954, -0.019, 4.966], [3.945, 1.411, 6.934], [5.87, 2.8, 6.942], [5.846, 4.158, 4.979], [3.929, 5.573, 1.008], [3.924, 6.872, 2.98], [5.846, 8.291, 3.001], [5.87, 9.656, 0.969], [3.901, 5.546, 4.938], [3.945, 6.897, 6.931], [5.871, 8.311, 6.914], [5.873, 9.651, 4.979]]}}, "second_layer": {"material": "Si0.5Ge0.5", "cell": "one special quasirandom structure of 32 atoms", "unstrained_a_by_Vegards_law_A": 5.541, "mean_strain_in_plane_percent": 0.0, "strain_along_growth_axis_percent": -0.19, "mean_tensile_stress_in_plane_GPa": 0.3, "mean_bond_lengths_A": {"Ge–Ge": 2.439, "Si–Ge": 2.397, "Si–Si": 2.359}, "band_gap_eV": {"HSE06": 1.05, "HSE06 with spin–orbit coupling": 0.991}, "HSE06_valleys_above_conduction_edge_eV": {"Δ": [0.02, 0.02, 0.0], "X": [0.17, 0.17, 0.13], "L": [0.42, 0.42, 0.44, 0.44], "Γ": [1.46]}, "splitting_of_top_two_valence_bands_from_its_parents_under_this_strain_eV": 0.0, "small_cells_own_highest_level_above_the_valence_edge_eV": 0.014, "structure_before_relaxing": {"cell_A": [[7.836, 0.0, 0.0], [0.0, 11.082, 0.0], [0.0, 0.0, 7.836]], "symbols": ["Ge", "Si", "Ge", "Ge", "Ge", "Si", "Si", "Si", "Ge", "Ge", "Si", "Ge", "Ge", "Ge", "Ge", "Si", "Si", "Si", "Si", "Ge", "Si", "Si", "Ge", "Si", "Si", "Ge", "Ge", "Ge", "Si", "Ge", "Si", "Si"], "positions_A": [[0.0, 0.0, 0.98], [0.0, 1.385, 2.939], [1.959, 2.77, 2.939], [1.959, 4.156, 0.98], [0.0, 0.0, 4.898], [0.0, 1.385, 6.857], [1.959, 2.77, 6.857], [1.959, 4.156, 4.898], [0.0, 5.541, 0.98], [0.0, 6.926, 2.939], [1.959, 8.312, 2.939], [1.959, 9.697, 0.98], [0.0, 5.541, 4.898], [0.0, 6.926, 6.857], [1.959, 8.312, 6.857], [1.959, 9.697, 4.898], [3.918, 0.0, 0.98], [3.918, 1.385, 2.939], [5.877, 2.77, 2.939], [5.877, 4.156, 0.98], [3.918, 0.0, 4.898], [3.918, 1.385, 6.857], [5.877, 2.77, 6.857], [5.877, 4.156, 4.898], [3.918, 5.541, 0.98], [3.918, 6.926, 2.939], [5.877, 8.312, 2.939], [5.877, 9.697, 0.98], [3.918, 5.541, 4.898], [3.918, 6.926, 6.857], [5.877, 8.312, 6.857], [5.877, 9.697, 4.898]]}, "structure_after_relaxing": {"cell_A": [[7.836, 0.0, 0.0], [0.0, 11.082, 0.0], [0.0, 0.0, 7.821]], "symbols": ["Ge", "Si", "Ge", "Ge", "Ge", "Si", "Si", "Si", "Ge", "Ge", "Si", "Ge", "Ge", "Ge", "Ge", "Si", "Si", "Si", "Si", "Ge", "Si", "Si", "Ge", "Si", "Si", "Ge", "Ge", "Ge", "Si", "Ge", "Si", "Si"], "positions_A": [[0.0, 0.056, 0.978], [-0.028, 1.412, 2.95], [1.974, 2.743, 2.963], [1.99, 4.135, 0.947], [-0.0, -0.003, 4.888], [0.028, 1.412, 6.826], [1.974, 2.744, 6.813], [1.989, 4.134, 4.916], [-0.0, 5.544, 0.978], [0.031, 6.956, 2.951], [1.977, 8.337, 2.963], [1.99, 9.72, 1.009], [0.0, 5.485, 4.888], [-0.031, 6.956, 6.825], [1.976, 8.337, 6.814], [1.989, 9.718, 4.86], [3.918, 0.052, 0.978], [3.946, 1.359, 2.947], [5.862, 2.744, 2.964], [5.846, 4.135, 1.008], [3.918, -0.002, 4.888], [3.89, 1.359, 6.829], [5.862, 2.743, 6.813], [5.847, 4.134, 4.86], [3.918, 5.541, 0.978], [3.887, 6.897, 2.948], [5.86, 8.337, 2.963], [5.846, 9.72, 0.946], [3.918, 5.487, 4.888], [3.949, 6.897, 6.828], [5.859, 8.337, 6.813], [5.847, 9.718, 4.916]]}}, "superlattice_before_relaxing": {"cell_A": [[7.836, 0.0, 0.0], [0.0, 11.082, 0.0], [0.0, 0.0, 31.502]], "symbols": ["Ge", "Ge", "Ge", "Ge", "Ge", "Ge", "Ge", "Si", "Si", "Ge", "Ge", "Ge", "Ge", "Ge", "Ge", "Ge", "Ge", "Ge", "Ge", "Ge", "Ge", "Ge", "Si", "Ge", "Si", "Si", "Ge", "Ge", "Si", "Ge", "Si", "Si", "Ge", "Ge", "Ge", "Ge", "Ge", "Ge", "Ge", "Si", "Si", "Ge", "Ge", "Ge", "Ge", "Ge", "Ge", "Ge", "Ge", "Ge", "Ge", "Ge", "Ge", "Ge", "Si", "Ge", "Si", "Si", "Ge", "Ge", "Si", "Ge", "Si", "Si", "Ge", "Si", "Ge", "Ge", "Ge", "Si", "Si", "Si", "Ge", "Ge", "Si", "Ge", "Ge", "Ge", "Ge", "Si", "Si", "Si", "Si", "Ge", "Si", "Si", "Ge", "Si", "Si", "Ge", "Ge", "Ge", "Si", "Ge", "Si", "Si", "Ge", "Si", "Ge", "Ge", "Ge", "Si", "Si", "Si", "Ge", "Ge", "Si", "Ge", "Ge", "Ge", "Ge", "Si", "Si", "Si", "Si", "Ge", "Si", "Si", "Ge", "Si", "Si", "Ge", "Ge", "Ge", "Si", "Ge", "Si", "Si"], "positions_A": [[7.831, 0.006, 0.987], [7.833, 1.387, 2.983], [1.964, 2.811, 3.001], [1.963, 4.209, 0.992], [7.8, 11.057, 4.962], [7.811, 1.417, 6.93], [1.968, 2.818, 6.913], [1.99, 4.186, 4.957], [7.824, 5.551, 0.983], [7.83, 6.893, 2.954], [1.99, 8.272, 2.97], [1.967, 9.685, 0.991], [0.019, 5.523, 4.963], [7.807, 6.921, 6.957], [1.963, 8.295, 6.941], [1.962, 9.679, 4.956], [3.924, 0.012, 0.983], [3.923, 1.381, 2.979], [5.875, 2.796, 2.969], [5.872, 4.182, 0.967], [3.954, 11.063, 4.966], [3.945, 1.411, 6.934], [5.87, 2.8, 6.942], [5.846, 4.158, 4.979], [3.929, 5.573, 1.008], [3.924, 6.872, 2.98], [5.846, 8.291, 3.001], [5.87, 9.656, 0.969], [3.901, 5.546, 4.938], [3.945, 6.897, 6.931], [5.871, 8.311, 6.914], [5.873, 9.651, 4.979], [7.831, 0.006, 8.916], [7.833, 1.387, 10.912], [1.964, 2.811, 10.931], [1.963, 4.209, 8.921], [7.8, 11.057, 12.892], [7.811, 1.417, 14.86], [1.968, 2.818, 14.842], [1.99, 4.186, 12.887], [7.824, 5.551, 8.913], [7.83, 6.893, 10.884], [1.99, 8.272, 10.9], [1.967, 9.685, 8.921], [0.019, 5.523, 12.893], [7.807, 6.921, 14.887], [1.963, 8.295, 14.871], [1.962, 9.679, 12.885], [3.924, 0.012, 8.913], [3.923, 1.381, 10.909], [5.875, 2.796, 10.899], [5.872, 4.182, 8.897], [3.954, 11.063, 12.895], [3.945, 1.411, 14.864], [5.87, 2.8, 14.872], [5.846, 4.158, 12.909], [3.929, 5.573, 8.938], [3.924, 6.872, 10.91], [5.846, 8.291, 10.931], [5.87, 9.656, 8.899], [3.901, 5.546, 12.867], [3.945, 6.897, 14.861], [5.871, 8.311, 14.844], [5.873, 9.651, 12.909], [0.0, 0.056, 16.837], [7.808, 1.412, 18.81], [1.974, 2.743, 18.823], [1.99, 4.135, 16.807], [0.0, 11.079, 20.748], [0.028, 1.412, 22.686], [1.974, 2.744, 22.672], [1.989, 4.134, 20.775], [7.836, 5.544, 16.837], [0.031, 6.956, 18.811], [1.977, 8.337, 18.823], [1.99, 9.72, 16.868], [0.0, 5.485, 20.748], [7.805, 6.956, 22.685], [1.976, 8.337, 22.673], [1.989, 9.718, 20.72], [3.918, 0.052, 16.837], [3.946, 1.359, 18.807], [5.862, 2.744, 18.823], [5.846, 4.135, 16.868], [3.918, 11.08, 20.748], [3.89, 1.359, 22.688], [5.862, 2.743, 22.673], [5.847, 4.134, 20.72], [3.918, 5.541, 16.837], [3.887, 6.897, 18.808], [5.86, 8.337, 18.822], [5.846, 9.72, 16.806], [3.918, 5.487, 20.748], [3.949, 6.897, 22.687], [5.859, 8.337, 22.672], [5.847, 9.718, 20.776], [0.0, 0.056, 24.658], [7.808, 1.412, 26.631], [1.974, 2.743, 26.644], [1.99, 4.135, 24.628], [0.0, 11.079, 28.569], [0.028, 1.412, 30.507], [1.974, 2.744, 30.493], [1.989, 4.134, 28.596], [7.836, 5.544, 24.658], [0.031, 6.956, 26.632], [1.977, 8.337, 26.644], [1.99, 9.72, 24.689], [0.0, 5.485, 28.569], [7.805, 6.956, 30.506], [1.976, 8.337, 30.494], [1.989, 9.718, 28.541], [3.918, 0.052, 24.658], [3.946, 1.359, 26.628], [5.862, 2.744, 26.644], [5.846, 4.135, 24.689], [3.918, 11.08, 28.569], [3.89, 1.359, 30.509], [5.862, 2.743, 30.494], [5.847, 4.134, 28.541], [3.918, 5.541, 24.658], [3.887, 6.897, 26.629], [5.86, 8.337, 26.643], [5.846, 9.72, 24.627], [3.918, 5.487, 28.569], [3.949, 6.897, 30.508], [5.859, 8.337, 30.493], [5.847, 9.718, 28.597]]}, "superlattice_after_relaxing": {"cell_A": [[7.836, 0.0, 0.0], [0.0, 11.082, 0.0], [0.0, 0.0, 31.502]], "symbols": ["Ge", "Ge", "Ge", "Ge", "Ge", "Ge", "Ge", "Si", "Si", "Ge", "Ge", "Ge", "Ge", "Ge", "Ge", "Ge", "Ge", "Ge", "Ge", "Ge", "Ge", "Ge", "Si", "Ge", "Si", "Si", "Ge", "Ge", "Si", "Ge", "Si", "Si", "Ge", "Ge", "Ge", "Ge", "Ge", "Ge", "Ge", "Si", "Si", "Ge", "Ge", "Ge", "Ge", "Ge", "Ge", "Ge", "Ge", "Ge", "Ge", "Ge", "Ge", "Ge", "Si", "Ge", "Si", "Si", "Ge", "Ge", "Si", "Ge", "Si", "Si", "Ge", "Si", "Ge", "Ge", "Ge", "Si", "Si", "Si", "Ge", "Ge", "Si", "Ge", "Ge", "Ge", "Ge", "Si", "Si", "Si", "Si", "Ge", "Si", "Si", "Ge", "Si", "Si", "Ge", "Ge", "Ge", "Si", "Ge", "Si", "Si", "Ge", "Si", "Ge", "Ge", "Ge", "Si", "Si", "Si", "Ge", "Ge", "Si", "Ge", "Ge", "Ge", "Ge", "Si", "Si", "Si", "Si", "Ge", "Si", "Si", "Ge", "Si", "Si", "Ge", "Ge", "Ge", "Si", "Ge", "Si", "Si"], "positions_A": [[7.84, 0.021, 0.952], [7.834, 1.384, 2.967], [1.963, 2.809, 2.994], [1.966, 4.172, 0.959], [7.799, 11.057, 4.949], [7.81, 1.416, 6.92], [1.968, 2.816, 6.901], [1.99, 4.189, 4.948], [7.836, 5.545, 0.976], [7.833, 6.891, 2.945], [1.99, 8.277, 2.955], [1.969, 9.683, 0.967], [0.018, 5.527, 4.959], [7.808, 6.925, 6.952], [1.964, 8.301, 6.937], [1.962, 9.681, 4.945], [3.915, 0.031, 0.93], [3.922, 1.381, 2.951], [5.876, 2.796, 2.965], [5.871, 4.189, 0.97], [3.955, 11.063, 4.946], [3.946, 1.409, 6.924], [5.869, 2.799, 6.939], [5.846, 4.157, 4.977], [3.919, 5.565, 1.015], [3.921, 6.873, 2.978], [5.846, 8.295, 2.988], [5.868, 9.676, 0.963], [3.902, 5.549, 4.936], [3.945, 6.9, 6.928], [5.87, 8.314, 6.909], [5.873, 9.648, 4.971], [7.831, 0.01, 8.913], [7.833, 1.388, 10.914], [1.963, 2.814, 10.926], [1.964, 4.207, 8.911], [7.8, 11.054, 12.892], [7.81, 1.417, 14.858], [1.975, 2.801, 14.825], [1.993, 4.188, 12.883], [7.825, 5.55, 8.904], [7.83, 6.89, 10.874], [1.989, 8.274, 10.902], [1.967, 9.689, 8.921], [0.02, 5.53, 12.889], [7.807, 6.955, 14.863], [1.973, 8.321, 14.901], [1.966, 9.679, 12.894], [3.924, 0.018, 8.914], [3.923, 1.386, 10.918], [5.876, 2.8, 10.906], [5.872, 4.18, 8.896], [3.954, 11.064, 12.907], [3.944, 1.379, 14.908], [5.862, 2.787, 14.88], [5.843, 4.16, 12.922], [3.929, 5.571, 8.93], [3.924, 6.873, 10.898], [5.846, 8.291, 10.921], [5.869, 9.661, 8.892], [3.901, 5.553, 12.856], [3.946, 6.9, 14.849], [5.862, 8.332, 14.838], [5.87, 9.652, 12.895], [-0.008, 0.04, 16.87], [7.806, 1.413, 18.824], [1.975, 2.741, 18.829], [1.988, 4.169, 16.838], [0.001, 11.08, 20.76], [0.028, 1.412, 22.695], [1.974, 2.743, 22.682], [1.989, 4.128, 20.784], [7.824, 5.549, 16.844], [0.028, 6.959, 18.819], [1.978, 8.335, 18.838], [1.99, 9.725, 16.893], [0.001, 5.481, 20.752], [7.804, 6.954, 22.691], [1.975, 8.334, 22.679], [1.99, 9.719, 20.731], [3.927, 0.035, 16.888], [3.949, 1.359, 18.834], [5.861, 2.742, 18.828], [5.847, 4.125, 16.864], [3.917, 11.081, 20.767], [3.889, 1.361, 22.698], [5.862, 2.742, 22.675], [5.847, 4.132, 20.723], [3.929, 5.546, 16.83], [3.89, 6.896, 18.809], [5.859, 8.334, 18.835], [5.846, 9.703, 16.812], [3.917, 5.482, 20.749], [3.949, 6.895, 22.691], [5.859, 8.336, 22.677], [5.846, 9.723, 20.784], [-0.0, 0.053, 24.662], [7.807, 1.411, 26.63], [1.975, 2.738, 26.649], [1.99, 4.135, 24.636], [-0.0, 11.083, 28.568], [0.028, 1.412, 30.508], [1.968, 2.758, 30.508], [1.986, 4.13, 28.6], [7.835, 5.544, 24.668], [0.031, 6.96, 26.642], [1.978, 8.34, 26.643], [1.99, 9.72, 24.689], [-0.001, 5.478, 28.573], [7.807, 6.925, 30.531], [1.968, 8.313, 30.465], [1.987, 9.721, 28.535], [3.918, 0.049, 24.658], [3.947, 1.355, 26.62], [5.861, 2.738, 26.639], [5.846, 4.134, 24.69], [3.918, 11.082, 28.558], [3.89, 1.39, 30.468], [5.868, 2.753, 30.485], [5.849, 4.13, 28.53], [3.918, 5.54, 24.666], [3.886, 6.896, 26.641], [5.859, 8.339, 26.654], [5.845, 9.719, 24.633], [3.918, 5.479, 28.581], [3.948, 6.895, 30.521], [5.868, 8.318, 30.498], [5.849, 9.72, 28.61]]}, "run_times": ["r²SCAN+rVV10 relaxation of a strained layer in VASP, 2 runs (32 atoms): 837 to 4,700 s each on 16 vCPUs (AMD EPYC).", "r²SCAN and HSE06 levels of a strained layer in VASP, 2 runs (32 atoms): 1,594 to 2,100 s each on 16 vCPUs (AMD EPYC, Intel Xeon).", "r²SCAN levels of a strained layer, without and with spin–orbit coupling, in VASP, 2 runs (32 atoms): 522 to 848 s each on 16 vCPUs (Intel Xeon).", "r²SCAN relaxation of the superlattice in VASP (128 atoms): 1,372 s on 60 vCPUs (AMD EPYC)."]}